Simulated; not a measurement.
{"material": "amorphous Ta₂Ti₂O₉ on 4H-SiC", "family": "amorphous insulators on GaN and silicon carbide", "design": {"channel": "4H-SiC", "host": "Ti", "guest": "Ta", "share": 0.5, "nitrogen": 0}, "what": "one periodic stack of amorphous Ta₂Ti₂O₉ and 4H-SiC(0001), with two interfaces", "formula": "Ta14Ti14C120H24O75Si120", "method": "Quenched from the melt with the learned potential PET-MAD, and partly relaxed in r²SCAN with the channel's inner planes held. The barriers use this stack's line-up, HSE06 edges for the channel, and dielectric-dependent PBE0 edges for the vibrating glass. The channel is two mirrored halves, whose backs are capped with hydrogen and face each other across a gap.", "check_against_measurements": {"summary": "Barriers for holes were compared with 18 photoemission values from three groups, mostly of simple oxides on GaN. A change of insulator within one group's values was 0.63 eV off, against 1.03 eV for predicting no change, but among the metal oxides alone it was hardly better than predicting no change. Barriers for electrons failed the same check (1.6 eV off, no better than no change), and oxynitrides, the interface's own dipole and the other properties are unchecked.", "properties": {"barrier for holes": {"bar": "missed, with an error in a change of 0.63 eV, where 0.5 was allowed and predicting no change gives 1.03", "least_change_taken_as_resolved": "0.65 eV"}}, "failed": {"barrier for electrons": "an error in a change of 1.63 eV, against a bar of 0.50 and 1.60 for predicting no change"}}, "known_limit": "Against 12 measured cases on GaN and SiC, ten of this method's conduction edges were within about 0.8 eV, as often high as low. MgO's was about 3 eV too low, and that of an oxide of Al and Ti 1.5 eV too high. So a change in the barrier for electrons between insulators was no better than predicting none.", "caveats": ["By our own rule, a cell is partly crystallised if its cations' strongest Bragg peak is over half a perfect crystal's. Glassy ones have 0.15 to 0.4 of it, and some lie between.", "The hybrid's gaps of these glasses can miss those of real films by about 2 eV either way. Silica's is 9.9 eV against a measured 8.9 (Afanas'ev and Stesmans, 2000), and MgO's barriers on GaN are 2.3 eV for holes and 0.1 for electrons, against a measured 1.2 and 2.8 (Supardan and colleagues, 2019)."], "quench_ps": 13.8, "partly_crystallised": false, "strongest_bragg_peak_of_the_cations": 0.234, "barriers_ev": {"electrons": 0.091, "holes": 1.924}, "r2scan_gap_at_one_k_point_ev": 2.265, "largest_force_left_ev_angstrom": 0.201, "structure_from_learned_potential": {"lattice_angstrom": [[9.228, 5.328, 0.0], [-9.228, 5.328, 0.0], [0.0, 0.0, 45.49]], "sites_fractional": [["Si", 0.999, 0.5013, 0.6013], ["Si", 0.1641, 0.8299, 0.604], ["Si", 0.0, 0.0034, 0.6027], ["Si", 0.1672, 0.3357, 0.602], ["Si", 0.3317, 0.6674, 0.6013], ["Si", 0.3302, 0.1659, 0.6022], ["Si", 0.4982, 0.5032, 0.6016], ["Si", 0.6684, 0.834, 0.6021], ["Si", 0.5003, 0.0013, 0.6027], ["Si", 0.6675, 0.3346, 0.6016], ["Si", 0.8258, 0.6634, 0.6034], ["Si", 0.8331, 0.168, 0.6028], ["C", 0.165, 0.667, 0.5881], ["C", 0.3312, 0.9988, 0.5895], ["C", 0.1656, 0.1678, 0.5882], ["C", 0.3318, 0.5006, 0.5877], ["C", 0.5008, 0.8347, 0.5889], ["C", 0.4989, 0.3338, 0.5895], ["C", 0.6648, 0.6673, 0.5877], ["C", 0.8336, 0.0023, 0.5888], ["C", 0.6667, 0.1672, 0.5884], ["C", 0.8326, 0.5019, 0.5881], ["C", 0.9971, 0.8329, 0.5906], ["C", 0.9995, 0.3336, 0.5886], ["Si", 0.1662, 0.6668, 0.5469], ["Si", 0.3327, 0.9995, 0.5475], ["Si", 0.1663, 0.1667, 0.547], ["Si", 0.3329, 0.5, 0.5467], ["Si", 0.5003, 0.8336, 0.5472], ["Si", 0.4998, 0.3333, 0.5473], ["Si", 0.6665, 0.6669, 0.5468], ["Si", 0.8334, 0.0006, 0.5472], ["Si", 0.6668, 0.1666, 0.5471], ["Si", 0.8332, 0.5006, 0.5469], ["Si", 0.9993, 0.8331, 0.548], ["Si", 0.9998, 0.3331, 0.5471], ["C", 0.1667, 0.5, 0.5334], ["C", 0.3333, 0.8333, 0.5334], ["C", 0.1667, 1.0, 0.5334], ["C", 0.3333, 0.3333, 0.5334], ["C", 0.5, 0.6667, 0.5334], ["C", 0.5, 0.1667, 0.5334], ["C", 0.6667, 0.5, 0.5334], ["C", 0.8333, 0.8333, 0.5334], ["C", 0.6667, 1.0, 0.5334], ["C", 0.8333, 0.3333, 0.5334], ["C", 0.0, 0.6667, 0.5334], ["C", 0.0, 0.1667, 0.5334], ["Si", 0.1667, 0.5, 0.4917], ["Si", 0.3333, 0.8333, 0.4917], ["Si", 0.1667, 1.0, 0.4917], ["Si", 0.3333, 0.3333, 0.4917], ["Si", 0.5, 0.6667, 0.4917], ["Si", 0.5, 0.1667, 0.4917], ["Si", 0.6667, 0.5, 0.4917], ["Si", 0.8333, 0.8333, 0.4917], ["Si", 0.6667, 1.0, 0.4917], ["Si", 0.8333, 0.3333, 0.4917], ["Si", 0.0, 0.6667, 0.4917], ["Si", 0.0, 0.1667, 0.4917], ["C", 0.1667, 0.6667, 0.4779], ["C", 0.3333, 0.0, 0.4779], ["C", 0.1667, 0.1667, 0.4779], ["C", 0.3333, 0.5, 0.4779], ["C", 0.5, 0.8333, 0.4779], ["C", 0.5, 0.3333, 0.4779], ["C", 0.6667, 0.6667, 0.4779], ["C", 0.8333, 0.0, 0.4779], ["C", 0.6667, 0.1667, 0.4779], ["C", 0.8333, 0.5, 0.4779], ["C", 0.0, 0.8333, 0.4779], ["C", 0.0, 0.3333, 0.4779], ["Si", 0.1667, 0.6667, 0.4364], ["Si", 0.3333, 0.0, 0.4364], ["Si", 0.1667, 0.1667, 0.4364], ["Si", 0.3333, 0.5, 0.4364], ["Si", 0.5, 0.8333, 0.4364], ["Si", 0.5, 0.3333, 0.4364], ["Si", 0.6667, 0.6667, 0.4364], ["Si", 0.8333, 0.0, 0.4364], ["Si", 0.6667, 0.1667, 0.4364], ["Si", 0.8333, 0.5, 0.4364], ["Si", 0.0, 0.8333, 0.4364], ["Si", 0.0, 0.3333, 0.4364], ["C", 1.0, 0.5, 0.4227], ["C", 0.1667, 0.8333, 0.4227], ["C", 0.0, 0.0, 0.4227], ["C", 0.1667, 0.3333, 0.4227], ["C", 0.3333, 0.6667, 0.4227], ["C", 0.3333, 0.1667, 0.4227], ["C", 0.5, 0.5, 0.4227], ["C", 0.6667, 0.8333, 0.4227], ["C", 0.5, 1.0, 0.4227], ["C", 0.6667, 0.3333, 0.4227], ["C", 0.8333, 0.6667, 0.4227], ["C", 0.8333, 0.1667, 0.4227], ["Si", 1.0, 0.5, 0.381], ["Si", 0.1667, 0.8333, 0.381], ["Si", 0.0, 0.0, 0.381], ["Si", 0.1667, 0.3333, 0.381], ["Si", 0.3333, 0.6667, 0.381], ["Si", 0.3333, 0.1667, 0.381], ["Si", 0.5, 0.5, 0.381], ["Si", 0.6667, 0.8333, 0.381], ["Si", 0.5, 1.0, 0.381], ["Si", 0.6667, 0.3333, 0.381], ["Si", 0.8333, 0.6667, 0.381], ["Si", 0.8333, 0.1667, 0.381], ["C", 0.1667, 0.6667, 0.3672], ["C", 0.3333, 0.0, 0.3672], ["C", 0.1667, 0.1667, 0.3672], ["C", 0.3333, 0.5, 0.3672], ["C", 0.5, 0.8333, 0.3672], ["C", 0.5, 0.3333, 0.3672], ["C", 0.6667, 0.6667, 0.3672], ["C", 0.8333, 0.0, 0.3672], ["C", 0.6667, 0.1667, 0.3672], ["C", 0.8333, 0.5, 0.3672], ["C", 0.0, 0.8333, 0.3672], ["C", 0.0, 0.3333, 0.3672], ["H", 0.1667, 0.6667, 0.3436], ["H", 0.3333, 0.0, 0.3436], ["H", 0.1667, 0.1667, 0.3436], ["H", 0.3333, 0.5, 0.3436], ["H", 0.5, 0.8333, 0.3436], ["H", 0.5, 0.3333, 0.3436], ["H", 0.6667, 0.6667, 0.3436], ["H", 0.8333, 0.0, 0.3436], ["H", 0.6667, 0.1667, 0.3436], ["H", 0.8333, 0.5, 0.3436], ["H", 0.0, 0.8333, 0.3436], ["H", 0.0, 0.3333, 0.3436], ["Si", 0.0042, 0.5021, 0.9993], ["Si", 0.167, 0.8328, 0.0008], ["Si", 0.0042, 0.0023, 0.0008], ["Si", 0.1676, 0.3351, 0.0009], ["Si", 0.3317, 0.6698, 0.999], ["Si", 0.3384, 0.1725, 0.9995], ["Si", 0.5032, 0.5028, 0.9999], ["Si", 0.6672, 0.8323, 0.9991], ["Si", 0.5058, 0.0042, 0.9993], ["Si", 0.6669, 0.3346, 0.9996], ["Si", 0.8355, 0.6724, 0.9991], ["Si", 0.8361, 0.1704, 0.0009], ["C", 0.1669, 0.6677, 0.0146], ["C", 0.3361, 0.0024, 0.0125], ["C", 0.1703, 0.1693, 0.014], ["C", 0.3359, 0.5035, 0.013], ["C", 0.5015, 0.8352, 0.0128], ["C", 0.5031, 0.3369, 0.0142], ["C", 0.6684, 0.6683, 0.0139], ["C", 0.8344, 0.0013, 0.013], ["C", 0.6694, 0.1701, 0.0142], ["C", 0.8352, 0.5029, 0.0121], ["C", 0.0016, 0.8348, 0.0145], ["C", 0.0013, 0.3356, 0.0146], ["Si", 0.1665, 0.6666, 0.0555], ["Si", 0.3339, 0.0005, 0.0548], ["Si", 0.1675, 0.1671, 0.0554], ["Si", 0.334, 0.5009, 0.0549], ["Si", 0.5002, 0.8336, 0.0547], ["Si", 0.5007, 0.3341, 0.0554], ["Si", 0.6669, 0.6668, 0.0552], ["Si", 0.8332, 0.9999, 0.055], ["Si", 0.667, 0.1674, 0.0554], ["Si", 0.8337, 0.5006, 0.0546], ["Si", 0.0, 0.8331, 0.0555], ["Si", 0.0001, 0.3339, 0.0556], ["C", 0.1667, 0.5, 0.0691], ["C", 0.3333, 0.8333, 0.0691], ["C", 0.1667, 1.0, 0.0691], ["C", 0.3333, 0.3333, 0.0691], ["C", 0.5, 0.6667, 0.0691], ["C", 0.5, 0.1667, 0.0691], ["C", 0.6667, 0.5, 0.0691], ["C", 0.8333, 0.8333, 0.0691], ["C", 0.6667, 1.0, 0.0691], ["C", 0.8333, 0.3333, 0.0691], ["C", 0.0, 0.6667, 0.0691], ["C", 0.0, 0.1667, 0.0691], ["Si", 0.1667, 0.5, 0.1107], ["Si", 0.3333, 0.8333, 0.1107], ["Si", 0.1667, 1.0, 0.1107], ["Si", 0.3333, 0.3333, 0.1107], ["Si", 0.5, 0.6667, 0.1107], ["Si", 0.5, 0.1667, 0.1107], ["Si", 0.6667, 0.5, 0.1107], ["Si", 0.8333, 0.8333, 0.1107], ["Si", 0.6667, 1.0, 0.1107], ["Si", 0.8333, 0.3333, 0.1107], ["Si", 0.0, 0.6667, 0.1107], ["Si", 0.0, 0.1667, 0.1107], ["C", 0.1667, 0.6667, 0.1246], ["C", 0.3333, 0.0, 0.1246], ["C", 0.1667, 0.1667, 0.1246], ["C", 0.3333, 0.5, 0.1246], ["C", 0.5, 0.8333, 0.1246], ["C", 0.5, 0.3333, 0.1246], ["C", 0.6667, 0.6667, 0.1246], ["C", 0.8333, 0.0, 0.1246], ["C", 0.6667, 0.1667, 0.1246], ["C", 0.8333, 0.5, 0.1246], ["C", 0.0, 0.8333, 0.1246], ["C", 0.0, 0.3333, 0.1246], ["Si", 0.1667, 0.6667, 0.1661], ["Si", 0.3333, 0.0, 0.1661], ["Si", 0.1667, 0.1667, 0.1661], ["Si", 0.3333, 0.5, 0.1661], ["Si", 0.5, 0.8333, 0.1661], ["Si", 0.5, 0.3333, 0.1661], ["Si", 0.6667, 0.6667, 0.1661], ["Si", 0.8333, 0.0, 0.1661], ["Si", 0.6667, 0.1667, 0.1661], ["Si", 0.8333, 0.5, 0.1661], ["Si", 0.0, 0.8333, 0.1661], ["Si", 0.0, 0.3333, 0.1661], ["C", 1.0, 0.5, 0.1798], ["C", 0.1667, 0.8333, 0.1798], ["C", 0.0, 0.0, 0.1798], ["C", 0.1667, 0.3333, 0.1798], ["C", 0.3333, 0.6667, 0.1798], ["C", 0.3333, 0.1667, 0.1798], ["C", 0.5, 0.5, 0.1798], ["C", 0.6667, 0.8333, 0.1798], ["C", 0.5, 1.0, 0.1798], ["C", 0.6667, 0.3333, 0.1798], ["C", 0.8333, 0.6667, 0.1798], ["C", 0.8333, 0.1667, 0.1798], ["Si", 1.0, 0.5, 0.2214], ["Si", 0.1667, 0.8333, 0.2214], ["Si", 0.0, 0.0, 0.2214], ["Si", 0.1667, 0.3333, 0.2214], ["Si", 0.3333, 0.6667, 0.2214], ["Si", 0.3333, 0.1667, 0.2214], ["Si", 0.5, 0.5, 0.2214], ["Si", 0.6667, 0.8333, 0.2214], ["Si", 0.5, 1.0, 0.2214], ["Si", 0.6667, 0.3333, 0.2214], ["Si", 0.8333, 0.6667, 0.2214], ["Si", 0.8333, 0.1667, 0.2214], ["C", 0.1667, 0.6667, 0.2353], ["C", 0.3333, 0.0, 0.2353], ["C", 0.1667, 0.1667, 0.2353], ["C", 0.3333, 0.5, 0.2353], ["C", 0.5, 0.8333, 0.2353], ["C", 0.5, 0.3333, 0.2353], ["C", 0.6667, 0.6667, 0.2353], ["C", 0.8333, 0.0, 0.2353], ["C", 0.6667, 0.1667, 0.2353], ["C", 0.8333, 0.5, 0.2353], ["C", 0.0, 0.8333, 0.2353], ["C", 0.0, 0.3333, 0.2353], ["H", 0.1667, 0.6667, 0.2588], ["H", 0.3333, 0.0, 0.2588], ["H", 0.1667, 0.1667, 0.2588], ["H", 0.3333, 0.5, 0.2588], ["H", 0.5, 0.8333, 0.2588], ["H", 0.5, 0.3333, 0.2588], ["H", 0.6667, 0.6667, 0.2588], ["H", 0.8333, 0.0, 0.2588], ["H", 0.6667, 0.1667, 0.2588], ["H", 0.8333, 0.5, 0.2588], ["H", 0.0, 0.8333, 0.2588], ["H", 0.0, 0.3333, 0.2588], ["O", 0.3416, 0.8689, 0.6898], ["O", 0.1897, 0.5634, 0.6857], ["O", 0.27, 0.9983, 0.8097], ["Ti", 0.352, 0.9123, 0.8369], ["Ti", 0.8351, 0.3438, 0.6571], ["Ti", 0.3141, 0.5323, 0.6658], ["O", 0.0743, 0.487, 0.8335], ["O", 0.4501, 0.0145, 0.8752], ["O", 0.8674, 0.8183, 0.9135], ["O", 0.2989, 0.3587, 0.6854], ["O", 0.3374, 0.3003, 0.9102], ["O", 0.2243, 0.265, 0.7412], ["O", 0.1437, 0.5011, 0.9153], ["O", 0.6334, 0.5184, 0.9163], ["O", 0.2115, 0.0883, 0.697], ["O", 0.121, 0.2794, 0.8612], ["Ti", 0.8141, 0.967, 0.6687], ["Ta", 0.6774, 0.1715, 0.9368], ["O", 0.0189, 0.501, 0.9634], ["O", 0.5339, 0.0267, 0.9638], ["O", 0.8681, 0.7016, 0.8574], ["Ta", 0.0347, 0.8311, 0.8793], ["O", 0.8392, 0.6941, 0.9631], ["Ta", 0.3603, 0.1939, 0.8175], ["O", 0.324, 0.7827, 0.9112], ["Ta", 0.101, 0.6025, 0.7957], ["O", 0.5067, 0.0076, 0.6383], ["O", 0.0748, 0.6836, 0.7603], ["Ta", 0.1785, 0.1738, 0.665], ["O", 0.8512, 0.3095, 0.9181], ["Ti", 0.5211, 0.007, 0.6782], ["O", 0.7746, 0.5475, 0.7428], ["O", 0.0427, 0.1922, 0.9124], ["O", 0.3127, 0.6756, 0.9638], ["Ti", 0.0655, 0.0771, 0.7249], ["O", 0.0024, 0.8972, 0.7386], ["Ti", 0.1732, 0.6637, 0.9363], ["O", 0.4554, 0.8135, 0.8508], ["O", 0.2699, 0.7545, 0.8081], ["Ti", 0.6097, 0.4984, 0.7703], ["O", 0.488, 0.6479, 0.6835], ["O", 0.5758, 0.7431, 0.9053], ["Ta", 0.4922, 0.856, 0.8909], ["O", 0.5118, 0.3132, 0.7391], ["O", 0.0526, 0.0035, 0.8635], ["Ta", 0.6028, 0.2145, 0.8655], ["Ta", 0.6474, 0.6298, 0.6681], ["O", 0.6878, 0.8367, 0.6379], ["O", 0.9625, 0.1253, 0.7519], ["Ta", 0.4862, 0.3407, 0.9348], ["O", 0.8582, 0.4149, 0.6931], ["O", 0.6548, 0.3221, 0.963], ["O", 0.0359, 0.7142, 0.6986], ["O", 0.0058, 0.0258, 0.639], ["Ti", 0.1699, 0.166, 0.8869], ["O", 0.9876, 0.491, 0.6375], ["O", 0.5688, 0.2381, 0.9102], ["O", 0.4952, 0.5182, 0.6373], ["O", 0.5187, 0.3505, 0.7963], ["O", 0.6579, 0.4025, 0.8523], ["O", 0.9576, 0.2159, 0.8071], ["O", 0.8386, 0.1846, 0.9644], ["O", 0.1823, 0.8285, 0.8582], ["Ti", 0.0316, 0.8685, 0.941], ["Ti", 0.7718, 0.5685, 0.8296], ["O", 0.0151, 0.9961, 0.9652], ["O", 0.6842, 0.3375, 0.6375], ["O", 0.6015, 0.4766, 0.6935], ["Ta", 0.0267, 0.3275, 0.935], ["O", 0.1598, 0.8124, 0.6394], ["O", 0.6756, 0.9828, 0.6867], ["O", 0.3428, 0.2108, 0.8573], ["Ta", 0.6978, 0.3421, 0.7212], ["Ta", 0.978, 0.2973, 0.8437], ["O", 0.1782, 0.3399, 0.6383], ["O", 0.7586, 0.2708, 0.7481], ["O", 0.0457, 0.72, 0.9144], ["O", 0.1346, 0.4632, 0.7749], ["O", 0.2203, 0.2375, 0.8004], ["O", 0.3229, 0.6624, 0.6367], ["O", 0.3594, 0.198, 0.964], ["O", 0.1464, 0.9942, 0.9118], ["O", 0.483, 0.5327, 0.7484], ["Ti", 0.1768, 0.7259, 0.6743], ["O", 0.6657, 0.8159, 0.9634], ["O", 0.6984, 0.6289, 0.7995], ["Ti", 0.9643, 0.7114, 0.7344], ["O", 0.5892, 0.1858, 0.6928], ["O", 0.7946, 0.8069, 0.6866], ["Ta", 0.6882, 0.702, 0.9322], ["O", 0.9118, 0.5628, 0.8089], ["O", 0.6492, 0.0303, 0.9088], ["Ta", 0.1023, 0.2719, 0.7751], ["O", 0.5158, 0.5038, 0.9634], ["O", 0.7841, 0.2267, 0.8594], ["O", 0.8355, 0.1764, 0.6395], ["O", 0.5168, 0.1318, 0.8283], ["O", 0.9907, 0.1121, 0.6894], ["O", 0.1535, 0.8192, 0.9645], ["Ti", 0.415, 0.3908, 0.7215], ["O", 0.1534, 0.3303, 0.9655], ["O", 0.3107, 0.1633, 0.6381], ["O", 0.7918, 0.6431, 0.6387]]}, "structure_after_r2scan": {"lattice_angstrom": [[9.228, 5.328, 0.0], [-9.228, 5.328, 0.0], [0.0, 0.0, 45.49]], "sites_fractional": [["Si", 0.0002, 0.5012, 0.6011], ["Si", 0.1642, 0.8287, 0.6036], ["Si", 0.9994, 0.0009, 0.6026], ["Si", 0.167, 0.3329, 0.6021], ["Si", 0.3302, 0.6654, 0.6016], ["Si", 0.33, 0.1634, 0.6021], ["Si", 0.498, 0.5014, 0.6016], ["Si", 0.6678, 0.832, 0.6021], ["Si", 0.4996, 0.9994, 0.6026], ["Si", 0.6682, 0.3323, 0.6019], ["Si", 0.8255, 0.6613, 0.6033], ["Si", 0.833, 0.1656, 0.6023], ["C", 0.1654, 0.6661, 0.5878], ["C", 0.3314, 0.9975, 0.5893], ["C", 0.1654, 0.1658, 0.5882], ["C", 0.3314, 0.4992, 0.5881], ["C", 0.4999, 0.8324, 0.5893], ["C", 0.4993, 0.3322, 0.5898], ["C", 0.6645, 0.6657, 0.5878], ["C", 0.8332, 0.0001, 0.5887], ["C", 0.6663, 0.1651, 0.5885], ["C", 0.8327, 0.5001, 0.5883], ["C", 0.9968, 0.8312, 0.5905], ["C", 0.9998, 0.3327, 0.5888], ["Si", 0.1663, 0.6666, 0.5468], ["Si", 0.3327, 0.9992, 0.5475], ["Si", 0.1662, 0.1664, 0.5469], ["Si", 0.3328, 0.4998, 0.5469], ["Si", 0.5, 0.833, 0.5474], ["Si", 0.5, 0.333, 0.5474], ["Si", 0.6663, 0.6665, 0.5469], ["Si", 0.8333, 0.0001, 0.5471], ["Si", 0.6667, 0.1662, 0.5471], ["Si", 0.8332, 0.5003, 0.547], ["Si", 0.9992, 0.8327, 0.5479], ["Si", 0.0, 0.3331, 0.5471], ["C", 0.1667, 0.5, 0.5334], ["C", 0.3333, 0.8333, 0.5334], ["C", 0.1667, 1.0, 0.5334], ["C", 0.3333, 0.3333, 0.5334], ["C", 0.5, 0.6667, 0.5334], ["C", 0.5, 0.1667, 0.5334], ["C", 0.6667, 0.5, 0.5334], ["C", 0.8333, 0.8333, 0.5334], ["C", 0.6667, 1.0, 0.5334], ["C", 0.8333, 0.3333, 0.5334], ["C", 0.0, 0.6667, 0.5334], ["C", 0.0, 0.1667, 0.5334], ["Si", 0.1667, 0.5, 0.4917], ["Si", 0.3333, 0.8333, 0.4917], ["Si", 0.1667, 1.0, 0.4917], ["Si", 0.3333, 0.3333, 0.4917], ["Si", 0.5, 0.6667, 0.4917], ["Si", 0.5, 0.1667, 0.4917], ["Si", 0.6667, 0.5, 0.4917], ["Si", 0.8333, 0.8333, 0.4917], ["Si", 0.6667, 1.0, 0.4917], ["Si", 0.8333, 0.3333, 0.4917], ["Si", 0.0, 0.6667, 0.4917], ["Si", 0.0, 0.1667, 0.4917], ["C", 0.1667, 0.6667, 0.4779], ["C", 0.3333, 0.0, 0.4779], ["C", 0.1667, 0.1667, 0.4779], ["C", 0.3333, 0.5, 0.4779], ["C", 0.5, 0.8333, 0.4779], ["C", 0.5, 0.3333, 0.4779], ["C", 0.6667, 0.6667, 0.4779], ["C", 0.8333, 0.0, 0.4779], ["C", 0.6667, 0.1667, 0.4779], ["C", 0.8333, 0.5, 0.4779], ["C", 0.0, 0.8333, 0.4779], ["C", 0.0, 0.3333, 0.4779], ["Si", 0.1667, 0.6667, 0.4364], ["Si", 0.3333, 0.0, 0.4364], ["Si", 0.1667, 0.1667, 0.4364], ["Si", 0.3333, 0.5, 0.4364], ["Si", 0.5, 0.8333, 0.4364], ["Si", 0.5, 0.3333, 0.4364], ["Si", 0.6667, 0.6667, 0.4364], ["Si", 0.8333, 0.0, 0.4364], ["Si", 0.6667, 0.1667, 0.4364], ["Si", 0.8333, 0.5, 0.4364], ["Si", 0.0, 0.8333, 0.4364], ["Si", 0.0, 0.3333, 0.4364], ["C", 1.0, 0.5, 0.4227], ["C", 0.1667, 0.8333, 0.4227], ["C", 0.0, 0.0, 0.4227], ["C", 0.1667, 0.3333, 0.4227], ["C", 0.3333, 0.6667, 0.4227], ["C", 0.3333, 0.1667, 0.4227], ["C", 0.5, 0.5, 0.4227], ["C", 0.6667, 0.8333, 0.4227], ["C", 0.5, 1.0, 0.4227], ["C", 0.6667, 0.3333, 0.4227], ["C", 0.8333, 0.6667, 0.4227], ["C", 0.8333, 0.1667, 0.4227], ["Si", 1.0, 0.5, 0.381], ["Si", 0.1667, 0.8333, 0.381], ["Si", 0.0, 0.0, 0.381], ["Si", 0.1667, 0.3333, 0.381], ["Si", 0.3333, 0.6667, 0.381], ["Si", 0.3333, 0.1667, 0.381], ["Si", 0.5, 0.5, 0.381], ["Si", 0.6667, 0.8333, 0.381], ["Si", 0.5, 1.0, 0.381], ["Si", 0.6667, 0.3333, 0.381], ["Si", 0.8333, 0.6667, 0.381], ["Si", 0.8333, 0.1667, 0.381], ["C", 0.1667, 0.6667, 0.3672], ["C", 0.3333, 0.0, 0.3672], ["C", 0.1667, 0.1667, 0.3672], ["C", 0.3333, 0.5, 0.3672], ["C", 0.5, 0.8333, 0.3672], ["C", 0.5, 0.3333, 0.3672], ["C", 0.6667, 0.6667, 0.3672], ["C", 0.8333, 0.0, 0.3672], ["C", 0.6667, 0.1667, 0.3672], ["C", 0.8333, 0.5, 0.3672], ["C", 0.0, 0.8333, 0.3672], ["C", 0.0, 0.3333, 0.3672], ["H", 0.1667, 0.6667, 0.3436], ["H", 0.3333, 0.0, 0.3436], ["H", 0.1667, 0.1667, 0.3436], ["H", 0.3333, 0.5, 0.3436], ["H", 0.5, 0.8333, 0.3436], ["H", 0.5, 0.3333, 0.3436], ["H", 0.6667, 0.6667, 0.3436], ["H", 0.8333, 0.0, 0.3436], ["H", 0.6667, 0.1667, 0.3436], ["H", 0.8333, 0.5, 0.3436], ["H", 0.0, 0.8333, 0.3436], ["H", 0.0, 0.3333, 0.3436], ["Si", 0.0027, 0.5001, 0.9999], ["Si", 0.1653, 0.8304, 0.001], ["Si", 0.003, 0.0003, 0.0011], ["Si", 0.1658, 0.3332, 0.001], ["Si", 0.3309, 0.6685, 0.9995], ["Si", 0.3365, 0.171, 0.9996], ["Si", 0.5019, 0.5007, 0.9998], ["Si", 0.6657, 0.83, 0.9993], ["Si", 0.5042, 0.0023, 0.9996], ["Si", 0.6647, 0.3321, 0.9996], ["Si", 0.8339, 0.6695, 0.9998], ["Si", 0.8341, 0.1686, 0.0013], ["C", 0.1659, 0.6661, 0.0148], ["C", 0.3344, 0.0008, 0.0123], ["C", 0.169, 0.1679, 0.014], ["C", 0.3349, 0.5018, 0.0128], ["C", 0.5007, 0.8338, 0.013], ["C", 0.5016, 0.3352, 0.0141], ["C", 0.6669, 0.666, 0.014], ["C", 0.8334, 0.9996, 0.0129], ["C", 0.6677, 0.1685, 0.0144], ["C", 0.8337, 0.5004, 0.0121], ["C", 0.0004, 0.8328, 0.0147], ["C", 0.0, 0.3338, 0.0148], ["Si", 0.1663, 0.6662, 0.0556], ["Si", 0.3335, 0.0002, 0.0548], ["Si", 0.1673, 0.1668, 0.0554], ["Si", 0.3339, 0.5006, 0.0549], ["Si", 0.5, 0.8332, 0.0548], ["Si", 0.5004, 0.3338, 0.0553], ["Si", 0.6665, 0.6663, 0.0553], ["Si", 0.833, 0.9996, 0.055], ["Si", 0.6667, 0.1672, 0.0555], ["Si", 0.8332, 0.5, 0.0547], ["Si", 0.9998, 0.8328, 0.0557], ["Si", 0.9998, 0.3336, 0.0557], ["C", 0.1667, 0.5, 0.0691], ["C", 0.3333, 0.8333, 0.0691], ["C", 0.1667, 1.0, 0.0691], ["C", 0.3333, 0.3333, 0.0691], ["C", 0.5, 0.6667, 0.0691], ["C", 0.5, 0.1667, 0.0691], ["C", 0.6667, 0.5, 0.0691], ["C", 0.8333, 0.8333, 0.0691], ["C", 0.6667, 1.0, 0.0691], ["C", 0.8333, 0.3333, 0.0691], ["C", 0.0, 0.6667, 0.0691], ["C", 0.0, 0.1667, 0.0691], ["Si", 0.1667, 0.5, 0.1107], ["Si", 0.3333, 0.8333, 0.1107], ["Si", 0.1667, 1.0, 0.1107], ["Si", 0.3333, 0.3333, 0.1107], ["Si", 0.5, 0.6667, 0.1107], ["Si", 0.5, 0.1667, 0.1107], ["Si", 0.6667, 0.5, 0.1107], ["Si", 0.8333, 0.8333, 0.1107], ["Si", 0.6667, 1.0, 0.1107], ["Si", 0.8333, 0.3333, 0.1107], ["Si", 0.0, 0.6667, 0.1107], ["Si", 0.0, 0.1667, 0.1107], ["C", 0.1667, 0.6667, 0.1246], ["C", 0.3333, 0.0, 0.1246], ["C", 0.1667, 0.1667, 0.1246], ["C", 0.3333, 0.5, 0.1246], ["C", 0.5, 0.8333, 0.1246], ["C", 0.5, 0.3333, 0.1246], ["C", 0.6667, 0.6667, 0.1246], ["C", 0.8333, 0.0, 0.1246], ["C", 0.6667, 0.1667, 0.1246], ["C", 0.8333, 0.5, 0.1246], ["C", 0.0, 0.8333, 0.1246], ["C", 0.0, 0.3333, 0.1246], ["Si", 0.1667, 0.6667, 0.1661], ["Si", 0.3333, 0.0, 0.1661], ["Si", 0.1667, 0.1667, 0.1661], ["Si", 0.3333, 0.5, 0.1661], ["Si", 0.5, 0.8333, 0.1661], ["Si", 0.5, 0.3333, 0.1661], ["Si", 0.6667, 0.6667, 0.1661], ["Si", 0.8333, 0.0, 0.1661], ["Si", 0.6667, 0.1667, 0.1661], ["Si", 0.8333, 0.5, 0.1661], ["Si", 0.0, 0.8333, 0.1661], ["Si", 0.0, 0.3333, 0.1661], ["C", 1.0, 0.5, 0.1798], ["C", 0.1667, 0.8333, 0.1798], ["C", 0.0, 0.0, 0.1798], ["C", 0.1667, 0.3333, 0.1798], ["C", 0.3333, 0.6667, 0.1798], ["C", 0.3333, 0.1667, 0.1798], ["C", 0.5, 0.5, 0.1798], ["C", 0.6667, 0.8333, 0.1798], ["C", 0.5, 1.0, 0.1798], ["C", 0.6667, 0.3333, 0.1798], ["C", 0.8333, 0.6667, 0.1798], ["C", 0.8333, 0.1667, 0.1798], ["Si", 1.0, 0.5, 0.2214], ["Si", 0.1667, 0.8333, 0.2214], ["Si", 0.0, 0.0, 0.2214], ["Si", 0.1667, 0.3333, 0.2214], ["Si", 0.3333, 0.6667, 0.2214], ["Si", 0.3333, 0.1667, 0.2214], ["Si", 0.5, 0.5, 0.2214], ["Si", 0.6667, 0.8333, 0.2214], ["Si", 0.5, 1.0, 0.2214], ["Si", 0.6667, 0.3333, 0.2214], ["Si", 0.8333, 0.6667, 0.2214], ["Si", 0.8333, 0.1667, 0.2214], ["C", 0.1667, 0.6667, 0.2353], ["C", 0.3333, 0.0, 0.2353], ["C", 0.1667, 0.1667, 0.2353], ["C", 0.3333, 0.5, 0.2353], ["C", 0.5, 0.8333, 0.2353], ["C", 0.5, 0.3333, 0.2353], ["C", 0.6667, 0.6667, 0.2353], ["C", 0.8333, 0.0, 0.2353], ["C", 0.6667, 0.1667, 0.2353], ["C", 0.8333, 0.5, 0.2353], ["C", 0.0, 0.8333, 0.2353], ["C", 0.0, 0.3333, 0.2353], ["H", 0.1667, 0.6667, 0.2588], ["H", 0.3333, 0.0, 0.2588], ["H", 0.1667, 0.1667, 0.2588], ["H", 0.3333, 0.5, 0.2588], ["H", 0.5, 0.8333, 0.2588], ["H", 0.5, 0.3333, 0.2588], ["H", 0.6667, 0.6667, 0.2588], ["H", 0.8333, 0.0, 0.2588], ["H", 0.6667, 0.1667, 0.2588], ["H", 0.8333, 0.5, 0.2588], ["H", 0.0, 0.8333, 0.2588], ["H", 0.0, 0.3333, 0.2588], ["O", 0.3349, 0.8419, 0.6886], ["O", 0.1844, 0.5409, 0.6849], ["O", 0.2794, 0.9892, 0.81], ["Ti", 0.3652, 0.9035, 0.8356], ["Ti", 0.8437, 0.3401, 0.656], ["Ti", 0.3146, 0.5197, 0.6652], ["O", 0.0563, 0.4648, 0.8304], ["O", 0.4605, 0.0091, 0.8737], ["O", 0.8605, 0.8105, 0.9144], ["O", 0.2987, 0.3475, 0.6856], ["O", 0.333, 0.2916, 0.9093], ["O", 0.224, 0.2492, 0.7412], ["O", 0.1424, 0.499, 0.916], ["O", 0.6308, 0.5093, 0.9161], ["O", 0.212, 0.076, 0.6965], ["O", 0.1149, 0.2763, 0.865], ["Ti", 0.8124, 0.9611, 0.6686], ["Ta", 0.6719, 0.1639, 0.9366], ["O", 0.0172, 0.498, 0.9637], ["O", 0.5302, 0.023, 0.9641], ["O", 0.8827, 0.7189, 0.8575], ["Ta", 0.0546, 0.8382, 0.879], ["O", 0.8373, 0.6879, 0.9635], ["Ta", 0.3806, 0.1881, 0.815], ["O", 0.3276, 0.7823, 0.9116], ["Ta", 0.111, 0.5927, 0.7937], ["O", 0.5052, 0.0036, 0.6383], ["O", 0.09, 0.6592, 0.7557], ["Ta", 0.1773, 0.1636, 0.6649], ["O", 0.8459, 0.3081, 0.9184], ["Ti", 0.5113, 0.9901, 0.6779], ["O", 0.7789, 0.5268, 0.7424], ["O", 0.0214, 0.1758, 0.9161], ["O", 0.3122, 0.6744, 0.9642], ["Ti", 0.0644, 0.0546, 0.7247], ["O", 0.0081, 0.8714, 0.7365], ["Ti", 0.1761, 0.6651, 0.9368], ["O", 0.4585, 0.8007, 0.8509], ["O", 0.2793, 0.7414, 0.8069], ["Ti", 0.6198, 0.4912, 0.7691], ["O", 0.4856, 0.636, 0.6841], ["O", 0.5697, 0.7309, 0.9058], ["Ta", 0.4943, 0.8492, 0.8909], ["O", 0.5059, 0.3009, 0.7379], ["O", 0.0861, 0.0174, 0.8635], ["Ta", 0.5988, 0.2124, 0.862], ["Ta", 0.6481, 0.6225, 0.6683], ["O", 0.6872, 0.8339, 0.638], ["O", 0.9666, 0.0937, 0.754], ["Ta", 0.4856, 0.3328, 0.9344], ["O", 0.8492, 0.3769, 0.6939], ["O", 0.6492, 0.3174, 0.9629], ["O", 0.027, 0.6832, 0.6951], ["O", 0.0032, 0.0203, 0.6391], ["Ti", 0.1511, 0.1614, 0.893], ["O", 0.9951, 0.4964, 0.6378], ["O", 0.5628, 0.2275, 0.91], ["O", 0.4927, 0.514, 0.6375], ["O", 0.5364, 0.3317, 0.7927], ["O", 0.7042, 0.4114, 0.8484], ["O", 0.9625, 0.1871, 0.8089], ["O", 0.8348, 0.1845, 0.9649], ["O", 0.1945, 0.8233, 0.858], ["Ti", 0.0186, 0.8552, 0.9419], ["Ti", 0.799, 0.5842, 0.8292], ["O", 0.014, 0.9901, 0.9655], ["O", 0.6894, 0.3323, 0.6379], ["O", 0.6076, 0.4703, 0.693], ["Ta", 0.0196, 0.331, 0.9365], ["O", 0.1606, 0.81, 0.639], ["O", 0.6757, 0.9821, 0.6864], ["O", 0.4167, 0.2328, 0.8545], ["Ta", 0.6856, 0.3144, 0.7208], ["Ta", 0.9709, 0.2796, 0.8438], ["O", 0.178, 0.3329, 0.6385], ["O", 0.7314, 0.2332, 0.7482], ["O", 0.0513, 0.7207, 0.9139], ["O", 0.1302, 0.4357, 0.775], ["O", 0.2377, 0.2351, 0.8014], ["O", 0.3147, 0.6563, 0.6374], ["O", 0.3563, 0.1961, 0.9639], ["O", 0.1395, 0.9888, 0.9135], ["O", 0.4882, 0.524, 0.7487], ["Ti", 0.175, 0.7038, 0.6706], ["O", 0.6632, 0.8105, 0.9637], ["O", 0.6987, 0.6147, 0.7995], ["Ti", 0.9715, 0.6863, 0.7319], ["O", 0.5585, 0.16, 0.6942], ["O", 0.7911, 0.8012, 0.687], ["Ta", 0.6819, 0.6924, 0.933], ["O", 0.9456, 0.6008, 0.8066], ["O", 0.6489, 0.0187, 0.9105], ["Ta", 0.1036, 0.2486, 0.7766], ["O", 0.5166, 0.5008, 0.9631], ["O", 0.7801, 0.2092, 0.8597], ["O", 0.8389, 0.1732, 0.6392], ["O", 0.535, 0.1163, 0.8251], ["O", 0.991, 0.1, 0.6904], ["O", 0.1478, 0.811, 0.9648], ["Ti", 0.4105, 0.3804, 0.722], ["O", 0.1499, 0.3289, 0.9656], ["O", 0.3097, 0.1563, 0.6381], ["O", 0.7913, 0.6386, 0.6386]]}, "definitions": "The barrier for holes is the channel's valence edge less the insulator's, and that for electrons is the insulator's conduction edge less the channel's. By our own rule, the glass's valence edge passes over one filled level for every 20 anions, which in oxides usually puts it 0.2 to 0.7 eV under the highest, and with nitrogen can put it further. Its conduction edge passes over up to as many empty levels that are spread over fewer than ten atoms.", "run_times": ["r²SCAN and HSE06 on the channel's crystal (8 atoms): 8 s on 16 vCPUs (Intel Xeon).", "melt, quench and vibrations of the glass with PET-MAD, 6 runs (104 atoms): 1,567 to 2,513 s each on 4 vCPUs (AMD EPYC).", "r²SCAN relaxation of the glass in the DFT code, 6 runs (104 atoms): 155 to 322 s each on 16 vCPUs (AMD EPYC, Intel Xeon).", "levels of the glass in the DFT code, once with HSE06 and twice with dielectric-dependent PBE0, 6 runs (104 atoms): 269 to 443 s each on 16 vCPUs (AMD EPYC, Intel Xeon).", "melt and quench of the insulator on the channel with PET-MAD, 10 runs (271 atoms): 1,381 to 6,287 s each on 16 vCPUs (AMD EPYC).", "r²SCAN relaxation of the stack in the DFT code, 10 runs (367 atoms): 197 to 466 s each on 16 vCPUs (AMD EPYC, Intel Xeon)."]}